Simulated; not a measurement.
{"title": "Co-reactant's ligand exchange, on hydroxylated monoclinic HfO₂(-111), with 2.3 terminal OH and 2.3 bridging OH per nm²: first Hf(NEt₂)₄ binds at O–H and loses NEt₂ as HNEt₂; and in this step H₂O replaces the grafted group's NEt₂ with OH, releasing HNEt₂", "sort": "co-reactant's ligand exchange", "process": "Steps of this sort occur in a co-reactant's half-cycle of atomic layer deposition. These molecules and this surface are one of many combinations that were calculated for comparison, and need not be a working process.", "equation": "O–Hf(NEt₂)₃* + H₂O → O–Hf(NEt₂)₂(OH)* + HNEt₂", "notation": "A star marks what is bound to the surface. The atoms before a grafted atom count the surface's hydrogens that its ligands have taken, and it may be bonded to more. NEt₂ is diethylamido.", "surface": "hydroxylated monoclinic HfO₂(-111), with 2.3 terminal OH and 2.3 bridging OH per nm², carrying the product of O–H* + Hf(NEt₂)₄ → O–Hf(NEt₂)₃* + HNEt₂. Its Hf atom is bonded to two O of the face's own", "molecules": ["Hf(NEt₂)₄, tetrakis(diethylamido)hafnium", "H₂O, water", "HNEt₂, diethylamine"], "series": [{"series": "on several surfaces: first Hf(NEt₂)₄ binds at X–H and loses NEt₂ as HNEt₂; and in this step H₂O replaces the grafted group's NEt₂ with OH, releasing HNEt₂", "what_changes": "the surface", "here": "hydroxylated monoclinic HfO₂(-111), with 2.3 terminal OH and 2.3 bridging OH per nm²"}, {"series": "on hydroxylated monoclinic HfO₂(-111), with 2.3 terminal OH and 2.3 bridging OH per nm²: first HfL₄ binds at O–H and loses L as HL; and in this step H₂O replaces the grafted group's L with OH, releasing HL", "what_changes": "the ligand L", "here": "NEt₂"}], "method": {"slab": "The slab was cut from the bulk crystal, with 3 trilayers, of which the lowest is held. Water was split on it, at places that were sought with the learned potential PET-MAD and ranked in r²SCAN+rVV10. Its back has the same ending, which is held too. The cell has r²SCAN+rVV10's own lattice constants. A terminal OH can lean over to bridge two Hf at almost no change of energy, so an adsorbate can move it. On the like face of ZrO₂ every OH is bridging. For this record DFT relaxed all but the 45 held atoms of the slab's 171 (Hf₃₇C₁₂H₄₁N₃O₇₈), in a periodic cell of 11.87 by 12.09 Å at 114° (1.31 nm²) that is 30 Å high.", "dft": "Plane-wave PAW DFT in our DFT code, with a cutoff of 540 eV (around which the plane waves fade out), the Γ point alone, Gaussian smearing of 0.01 eV and a dipole correction. Each gas is one molecule in a box, at the same cutoff. Structures were converged on r²SCAN+rVV10's own forces, to 0.03 eV/Å unless a doubt says otherwise, by our optimiser, in which a learned potential only chooses the next point. Each energy is then a single point with a search for lower electronic states, magnetic ones included. The values in HSE06-D3(BJ), rev-vdW-DF2, RPBE and ωB97M-V are such single points on r²SCAN+rVV10's structures, and not those methods' own minima or saddles. RPBE has no dispersion term, so can put a state that dispersion binds, as it does a large adsorbed molecule, far too high.", "search": "Paths were searched with the potential PET-MAD (PET-MAD-S 1.6, learned from r²SCAN without spin), with D3(BJ) added. From 7 choices of reacting atoms it relaxed 195 poses with the bonds half made, tried to climb from 32 of them to saddles, and drove the bonds from 20 other starts, and found 15 paths, repeats included. The choices were of these sorts: at the grafted Hf, with the molecule's hydrogen going straight to the NEt₂; at the grafted Hf, with the molecule's proton passed on by an OH bonded to one Hf; at the grafted Hf, with the molecule's proton passed on by an OH bonded to two Hf. A second learned potential made 151 further searches for saddles and relaxed 200 poses of the adsorbed gas. The path that is given began as the second potential's proposal. 8 of the lowest paths were then tried in DFT. The record gives one that runs downhill from the gas if there is one, and otherwise the lowest, preferring those without side reactions. Each saddle has a negative curvature in DFT, and was followed down on both sides. A lower path, or another reaction altogether, may exist. Any barrier between the gas and the path's start wasn't searched for in DFT.", "zero_point_terms": "They are harmonic, from the vibrations of 16 atoms at and around the reacting bonds, with all the others held. Each is for r²SCAN+rVV10's own states, and needn't suit a method whose value is between others. None is given for a value whose free molecule isn't wholly among those atoms.", "warnings": "The optimiser's points go through the program's interface for dynamics, which can warn of a trajectory's energy whenever the search jumps to an unrelated structure. A real change of electronic state at a given structure shows against its single point, and is then listed as a doubt."}, "known_errors": ["This sort of step missed our check against measurements. Against 4 measured apparent activation energies, of silanes with silica's OH and of water with Al–CH₃, with zero-point terms added, r²SCAN+rVV10 was off by 0.27 eV on average (31% of their mean size), and too low in 2. On the same structures the error was 0.26 eV (30%) in HSE06-D3(BJ), 0.28 eV (33%) in rev-vdW-DF2, 0.48 eV (56%) in RPBE. Of 5 differences over 0.3 eV between those cases, r²SCAN+rVV10 had the right sign in 3, and was off by 0.45 eV (55%) on average. One reference was measured in supercritical CO₂, and one is our slope through two measured rates. No barrier of a metal precursor, or on a nitride, was checked. As a rough test of energies, one molecule's ligand exchanges in r²SCAN+rVV10 released this share of a whole cycle's measured heat, which includes the film's condensation: 72% for Al₂O₃.", "In 97 random steps of this kind, searched with one potential, a second search with twice the tries found a path more than 0.1 eV lower, or one with no barrier, in 16, where barriers averaged 0.9 eV. Three slower ones hadn't ended, and neither search can find a mechanism that wasn't among its routes.", "On our structures, mostly of non-metals, VASP's single points repeated 133 of r²SCAN+rVV10's barriers to 0.008 eV on average (1% of their mean size), and 159 reaction energies to 0.012 eV (1%). A finer k-mesh moved such values by under 0.01 eV on average (under 1%), and by 0.17 eV at most.", "Energies are electronic ones, extrapolated to no smearing, with no zero-point, thermal or entropy terms and no spin–orbit coupling. They hold for this slab and coverage, and the slab's size wasn't varied for this case."], "doubts": ["Some of these results are doubtful; see the notes after them."], "reacting_bonds": {"site_and_mechanism": "at the grafted Hf, with the molecule's hydrogen going straight to the NEt₂", "bonds_to_form": ["H173–N129", "Hf126–O172"], "bonds_to_break": ["O172–H173"], "bonds_free_to_break_or_stay": ["Hf100–N129", "Hf126–N129"]}, "outcome": "Two saddles were found on the path.", "values": [{"quantity": "barrier", "definition": "The energy of saddle 2 less that of the adsorbed complex. It's the path's largest rise from a minimum to a later saddle. The path itself starts 1.10 eV above the latter, and no barrier between those two was calculated.", "eV": {"r²SCAN+rVV10": 1.69, "HSE06-D3(BJ)": 1.74, "rev-vdW-DF2": 1.6, "RPBE": 1.52, "ωB97M-V": 1.83}, "agreement": "The slab's 4 methods with dispersion span 0.23 eV, or 14% of r²SCAN+rVV10's value.", "zero_point_term_to_add_eV": {"r²SCAN+rVV10": -0.1}}, {"quantity": "saddle's energy from the gas", "definition": "The energy of saddle 2 less that of the reactants apart. It's negative where the saddle lies below the gas's level.", "eV": {"r²SCAN+rVV10": 0.37, "HSE06-D3(BJ)": 0.54, "rev-vdW-DF2": 0.46, "RPBE": 1.02, "ωB97M-V": 0.52}, "agreement": "The slab's 4 methods with dispersion agree on the sign, and span 0.17 eV, or 46% of r²SCAN+rVV10's value. RPBE, without dispersion, has the same sign as r²SCAN+rVV10.", "zero_point_term_to_add_eV": {"r²SCAN+rVV10": 0.02}}, {"quantity": "reverse barrier", "definition": "The energy of saddle 2 less that of the path's end. It's the largest such rise on the way back from the path's end.", "eV": {"r²SCAN+rVV10": 0.78, "HSE06-D3(BJ)": 0.81, "rev-vdW-DF2": 0.85, "RPBE": 1.1, "ωB97M-V": 0.89}, "agreement": "The slab's 4 methods with dispersion span 0.11 eV, or 14% of r²SCAN+rVV10's value.", "zero_point_term_to_add_eV": {"r²SCAN+rVV10": -0.14}}, {"quantity": "adsorption energy", "definition": "The energy of the adsorbed complex less that of the reactants apart. It's negative where the gas binds, before it reacts. Only places near the reacting sites were searched.", "eV": {"r²SCAN+rVV10": -1.32, "HSE06-D3(BJ)": -1.2, "rev-vdW-DF2": -1.13, "RPBE": -0.5, "ωB97M-V": -1.31}, "agreement": "The slab's 4 methods with dispersion agree on the sign, and span 0.19 eV, or 14% of r²SCAN+rVV10's value. RPBE, without dispersion, has the same sign as r²SCAN+rVV10.", "zero_point_term_to_add_eV": {"r²SCAN+rVV10": 0.12}}, {"quantity": "reaction energy", "definition": "The energy of the products apart less that of the reactants apart. It's negative where the step releases energy. The surface after was relaxed from this path's end, and may not be in its lowest form.", "eV": {"r²SCAN+rVV10": -1.17, "HSE06-D3(BJ)": -1.06, "rev-vdW-DF2": -1.21, "RPBE": -2.44, "ωB97M-V": -1.08}, "agreement": "The slab's 4 methods with dispersion agree on the sign, and span 0.15 eV, or 13% of r²SCAN+rVV10's value. RPBE, without dispersion, has the same sign as r²SCAN+rVV10."}, {"quantity": "reaction energy before anything leaves", "definition": "The energy of the path's end less that of the reactants apart.", "eV": {"r²SCAN+rVV10": -0.41, "HSE06-D3(BJ)": -0.27, "rev-vdW-DF2": -0.38, "RPBE": -0.08, "ωB97M-V": -0.37}, "agreement": "The slab's 4 methods with dispersion agree on the sign, and span 0.14 eV, or 34% of r²SCAN+rVV10's value. RPBE, without dispersion, has the same sign as r²SCAN+rVV10.", "zero_point_term_to_add_eV": {"r²SCAN+rVV10": 0.15}}, {"quantity": "desorption energy of what leaves", "definition": "The energy of the products apart less that of the path's end. It includes the surface's relaxation afterwards, and no barrier to it was searched for.", "eV": {"r²SCAN+rVV10": -0.76, "HSE06-D3(BJ)": -0.79, "rev-vdW-DF2": -0.82, "RPBE": -2.36, "ωB97M-V": -0.72}, "agreement": "The slab's 4 methods with dispersion agree on the sign, and span 0.10 eV, or 13% of r²SCAN+rVV10's value. RPBE, without dispersion, has the same sign as r²SCAN+rVV10."}], "rate_constants": {"about": "log₁₀ of rates in s⁻¹ over one saddle at one site, by harmonic transition-state theory. Each takes its method's energies, and r²SCAN+rVV10's quantum vibrations of the atoms that the zero-point terms cover, with those under 50 cm⁻¹ raised to that. The spread is that of the methods with dispersion. It isn't the whole error, since tunnelling, other paths, anharmonic motion and the other atoms' entropy are left out. None is given where a barrier is too low for the theory, or from a molecule that the method binds by under 3kT. They haven't been checked against measurements, and aren't rates of growth or etching.", "tables": [{"of": "From the gas over saddle 2. It's for a free site and an ideal gas at 1 Torr, and holds while adsorbed molecules mostly desorb again. None is given where they would mostly fill the site.", "rates": [{"celsius": 300, "log10_per_second": {"r²SCAN+rVV10": -1.4, "HSE06-D3(BJ)": -2.9, "rev-vdW-DF2": -2.3, "RPBE": -7.2, "ωB97M-V": -2.8}, "spread_in_decades": 1.5}, {"celsius": 400, "log10_per_second": {"r²SCAN+rVV10": -0.9, "HSE06-D3(BJ)": -2.2, "rev-vdW-DF2": -1.7, "RPBE": -5.8, "ωB97M-V": -2.1}, "spread_in_decades": 1.3}]}, {"of": "From the adsorbed complex over saddle 2. The molecule can desorb instead, so this doesn't rank gases by how readily they react.", "rates": [{"celsius": 100, "log10_per_second": {"r²SCAN+rVV10": -8.8, "HSE06-D3(BJ)": -9.5, "rev-vdW-DF2": -7.6, "RPBE": -6.5, "ωB97M-V": -10.8}, "spread_in_decades": 3.2}, {"celsius": 200, "log10_per_second": {"r²SCAN+rVV10": -4.2, "HSE06-D3(BJ)": -4.8, "rev-vdW-DF2": -3.3, "RPBE": -2.4, "ωB97M-V": -5.8}, "spread_in_decades": 2.5}, {"celsius": 300, "log10_per_second": {"r²SCAN+rVV10": -1.2, "HSE06-D3(BJ)": -1.7, "rev-vdW-DF2": -0.5, "RPBE": 0.2, "ωB97M-V": -2.5}, "spread_in_decades": 2.0}, {"celsius": 400, "log10_per_second": {"r²SCAN+rVV10": 0.8, "HSE06-D3(BJ)": 0.4, "rev-vdW-DF2": 1.5, "RPBE": 2.1, "ωB97M-V": -0.2}, "spread_in_decades": 1.7}]}]}, "notes": ["A separate search over sites and conformers found no product of this equation alone that lies more than 0.05 eV below this path's."], "states": {"about": "All of these are r²SCAN+rVV10's, unless a key names another method. An atom's number is its place in the cell, and a bonded neighbour is any atom within about 1.3 times the sum of the covalent radii, which at a saddle can be a mere contact. Energies count from the surface before the step, with any arriving gas far away. An imaginary wavenumber is from DFT's curvature along a direction that the optimiser's model gave, so its size is a lower limit. Stiff vibrations are the harmonic ones above 1300 cm⁻¹, of the atoms around the reacting bonds alone. A slab's gap and edges are those of the whole thin slab at its k-points, surface states and underside included, so they aren't the material's own. Where a molecule has no bound empty level, its LUMO is a state of its box. The dipole is the whole cell's, and is positive where its positive end is on top.", "in_order": [{"state": "the surface before the step", "is": "a minimum", "lengths_Å": {"Hf100–N129": 2.41, "Hf126–N129": 2.21}, "bonded_neighbours_Å": {"Hf100": "O79 2.10, O94 2.11, O103 2.11, O112 2.12, O109 2.19, O88 2.29, N129 2.41", "Hf126": "O121 1.93, O109 2.24, N159 2.06, N144 2.19, N129 2.21, C130 2.51", "N129": "C130 1.48, C128 1.49, Hf126 2.21, Hf100 2.41"}, "bader_charges_e": {"Hf100": 2.71, "Hf126": 2.5, "N129": -1.25}, "gap_eV": {"r²SCAN+rVV10": 3.37, "HSE06-D3(BJ)": 4.37}, "band_edges_from_the_vacuum_eV": {"r²SCAN+rVV10": {"highest_filled": -4.88, "lowest_empty": -1.51}, "HSE06-D3(BJ)": {"highest_filled": -5.49, "lowest_empty": -1.12}}, "dipole_e_Å": 0.51}, {"state": "the arriving gas", "is": "a molecule of H₂O", "lengths_Å": {"O172–H173": 0.96}, "stiff_vibrations_per_cm": [1642, 3811, 3913], "bonded_neighbours_Å": {"O172": "H173 0.96, H174 0.96", "H173": "O172 0.96"}, "bader_charges_e": {"O172": -1.13, "H173": 0.57}, "homo_lumo_gap_eV": {"r²SCAN+rVV10": 7.22, "HSE06-D3(BJ)": 7.97}}, {"state": "the adsorbed complex", "is": "a minimum off the path, the lowest that was found with the gas whole, which may lie at another site", "energy_eV": -1.32, "lengths_Å": {"O172–H173": 1.0, "O172–Hf101": 2.31, "H173–O121": 1.72}, "bonded_neighbours_Å": {"Hf101": "O80 2.04, O113 2.12, O105 2.13, O95 2.14, O111 2.17, O89 2.21, O172 2.31", "O121": "Hf126 1.95, Hf97 2.08", "O172": "H174 0.97, H173 1.00, Hf101 2.31", "H173": "O172 1.00"}, "bader_charges_e": {"Hf101": 2.73, "O121": -1.31, "O172": -1.23, "H173": 0.64, "sum over the atoms from the gas": 0.01}, "gap_eV": {"r²SCAN+rVV10": 3.54, "HSE06-D3(BJ)": 4.54}, "dipole_e_Å": 0.6, "other_bonds_since_the_reactants": "Hf101–O172 formed"}, {"state": "the path's start", "is": "a minimum", "energy_eV": -0.22, "lengths_Å": {"H173–N129": 3.44, "Hf126–O172": 3.56, "O172–H173": 0.96, "Hf100–N129": 2.43, "Hf126–N129": 2.25}}, {"state": "saddle 1", "is": "a saddle", "energy_eV": -0.12, "lengths_Å": {"H173–N129": 2.52, "Hf126–O172": 2.57, "O172–H173": 0.97, "Hf100–N129": 2.41, "Hf126–N129": 2.28}, "angles_deg": {"O172–H173–N129": 102, "Hf100–N129–H173": 90, "Hf126–N129–H173": 77, "H173–O172–Hf126": 107, "N129–Hf126–O172": 72}, "imaginary_wavenumber_per_cm": 62, "bonded_neighbours_Å": {"Hf100": "O94 2.10, O103 2.11, O79 2.11, O112 2.15, O109 2.16, O88 2.29, N129 2.41", "Hf126": "O121 1.90, O109 2.25, O172 2.57, N159 2.15, N144 2.23, N129 2.28, C130 2.56", "N129": "C130 1.47, C128 1.48, Hf126 2.28, Hf100 2.41", "O172": "H173 0.97, H174 0.98, Hf126 2.57", "H173": "O172 0.97"}, "bader_charges_e": {"Hf100": 2.71, "Hf126": 2.53, "N129": -1.25, "O172": -1.24, "H173": 0.61}, "gap_eV": {"r²SCAN+rVV10": 3.5, "HSE06-D3(BJ)": 4.47}, "dipole_e_Å": 0.62}, {"state": "intermediate 1", "is": "a minimum", "energy_eV": -0.16, "lengths_Å": {"H173–N129": 2.51, "Hf126–O172": 2.47, "O172–H173": 0.99, "Hf100–N129": 2.41, "Hf126–N129": 2.28}}, {"state": "saddle 2", "is": "a saddle", "energy_eV": 0.37, "lengths_Å": {"H173–N129": 1.42, "Hf126–O172": 2.35, "O172–H173": 1.12, "Hf100–N129": 2.39, "Hf126–N129": 2.72}, "angles_deg": {"O172–H173–N129": 170, "Hf100–N129–H173": 96, "Hf126–N129–H173": 57, "H173–O172–Hf126": 73, "N129–Hf126–O172": 59}, "imaginary_wavenumber_per_cm": 433, "bonded_neighbours_Å": {"Hf100": "O94 2.10, O79 2.11, O103 2.11, O112 2.12, O109 2.20, O88 2.28, N129 2.39", "Hf126": "O121 1.88, O109 2.20, O172 2.35, N159 2.10, N144 2.19, N129 2.72, H173 2.29, C130 2.66", "N129": "C130 1.48, C128 1.49, Hf100 2.39, Hf126 2.72", "O172": "H174 0.96, H173 1.12, Hf126 2.35", "H173": "O172 1.12, Hf126 2.29"}, "bader_charges_e": {"Hf100": 2.72, "Hf126": 2.54, "N129": -1.23, "O172": -1.25, "H173": 0.56}, "gap_eV": {"r²SCAN+rVV10": 3.33, "HSE06-D3(BJ)": 4.3}, "dipole_e_Å": 0.62}, {"state": "the path's end", "is": "a minimum", "energy_eV": -0.41, "lengths_Å": {"H173–N129": 1.03, "Hf126–O172": 2.11, "O172–H173": 1.76, "Hf100–N129": 2.45, "Hf126–N129": 3.61}, "bonded_neighbours_Å": {"Hf100": "O79 2.09, O94 2.10, O112 2.11, O103 2.11, O88 2.25, O109 2.28, N129 2.45", "Hf126": "O121 1.86, O172 2.11, O109 2.33, N159 2.06, N144 2.17", "N129": "H173 1.03, C130 1.48, C128 1.48, Hf100 2.45", "O172": "H174 0.96, Hf126 2.11", "H173": "N129 1.03"}, "bader_charges_e": {"Hf100": 2.72, "Hf126": 2.51, "N129": -1.13, "O172": -1.28, "H173": 0.44}, "gap_eV": {"r²SCAN+rVV10": 3.47, "HSE06-D3(BJ)": 4.42}, "dipole_e_Å": 0.69, "other_bonds_since_the_reactants": "Hf126–C130 parted"}, {"state": "the surface after the step", "is": "a minimum", "lengths_Å": {"Hf126–O172": 2.06}, "stiff_vibrations_per_cm": [3688], "bonded_neighbours_Å": {"Hf100": "O79 2.04, O94 2.10, O103 2.10, O112 2.14, O172 2.19, O109 2.20, O88 2.26", "Hf126": "O121 1.92, O172 2.06, O109 2.20, N159 2.05, N144 2.19, C160 2.87", "O172": "H174 0.97, Hf126 2.06, Hf100 2.19"}, "bader_charges_e": {"Hf100": 2.73, "Hf126": 2.55, "O172": -1.33}, "gap_eV": {"r²SCAN+rVV10": 3.46, "HSE06-D3(BJ)": 4.43}, "band_edges_from_the_vacuum_eV": {"r²SCAN+rVV10": {"highest_filled": -5.0, "lowest_empty": -1.53}, "HSE06-D3(BJ)": {"highest_filled": -5.6, "lowest_empty": -1.17}}, "dipole_e_Å": 0.5, "other_bonds_since_the_reactants": "Hf100–O172 formed"}, {"state": "the leaving gas", "is": "a molecule of C₄H₁₁N", "lengths_Å": {"H173–N129": 1.02}, "bonded_neighbours_Å": {"N129": "H173 1.02, C130 1.45, C128 1.45", "H173": "N129 1.02"}, "bader_charges_e": {"N129": -1.04, "H173": 0.33}, "homo_lumo_gap_eV": {"r²SCAN+rVV10": 5.15, "HSE06-D3(BJ)": 5.58}}]}, "structures": {"about": "Positions in Å of the reacting groups and the atoms that hold them, with the vacuum along +z. The slab is periodic in its plane, so two bonded atoms may be printed a cell apart. The minima and saddles are r²SCAN+rVV10's.", "the path's start": "O79 -1.06 6.64 12.91; O88 -3.15 7.34 14.15; O94 0.00 5.06 14.84; Hf100 -1.10 6.85 15.00; O103 0.93 7.44 15.01; O109 -1.53 8.92 15.54; O112 -2.39 5.26 15.57; O121 -3.83 9.01 16.72; Hf126 -2.21 8.82 17.66; C127 -1.05 5.70 19.62; C128 -0.96 5.69 18.10; N129 -0.92 7.00 17.42; C130 0.12 7.88 17.99; C131 1.55 7.41 18.20; H132 -1.08 4.67 19.98; H133 -1.95 6.21 19.96; H134 -0.19 6.19 20.09; H135 -0.06 5.13 17.80; H136 -1.82 5.15 17.70; H137 -0.20 8.24 19.00; H138 0.21 8.77 17.35; H139 2.05 7.25 17.25; H140 1.60 6.48 18.76; H141 2.09 8.19 18.74; N144 -1.43 10.87 17.67; N159 -3.21 8.61 19.54; O172 -4.33 6.11 18.59; H173 -3.71 5.37 18.59; H174 -3.82 6.88 18.95", "saddle 1": "O79 -1.06 6.63 12.92; O88 -3.15 7.34 14.17; O94 0.00 5.06 14.86; Hf100 -1.09 6.85 15.01; O103 0.94 7.44 14.99; O109 -1.53 8.89 15.55; O112 -2.40 5.26 15.63; O121 -3.81 9.12 16.76; Hf126 -2.20 8.76 17.70; C127 -0.84 5.74 19.64; C128 -0.72 5.70 18.12; N129 -0.79 6.99 17.40; C130 0.21 7.93 17.94; C131 1.67 7.51 18.13; H132 -0.77 4.72 20.03; H133 -1.79 6.16 19.98; H134 -0.05 6.32 20.11; H135 0.23 5.22 17.86; H136 -1.49 5.04 17.72; H137 -0.11 8.28 18.95; H138 0.25 8.81 17.29; H139 2.14 7.30 17.18; H140 1.77 6.63 18.76; H141 2.20 8.34 18.60; N144 -1.43 10.84 17.64; N159 -2.88 8.66 19.73; O172 -3.56 6.61 18.04; H173 -3.02 5.88 17.73; H174 -3.32 6.83 18.96", "saddle 2": "O79 -1.06 6.63 12.92; O88 -3.15 7.37 14.18; O94 0.02 5.06 14.85; Hf100 -1.08 6.84 15.01; O103 0.94 7.44 15.02; O109 -1.57 8.89 15.66; O112 -2.38 5.25 15.55; O121 -3.85 9.53 16.79; Hf126 -2.30 9.05 17.73; C127 -0.97 5.42 19.57; C128 -0.75 5.44 18.06; N129 -0.86 6.76 17.39; C130 0.00 7.75 18.07; C131 1.48 7.43 18.28; H132 -0.95 4.39 19.92; H133 -1.93 5.85 19.86; H134 -0.19 5.96 20.11; H135 0.23 5.01 17.83; H136 -1.51 4.80 17.61; H137 -0.40 7.98 19.07; H138 0.02 8.68 17.46; H139 1.99 7.33 17.32; H140 1.62 6.51 18.84; H141 1.94 8.26 18.83; N144 -1.40 11.05 17.68; N159 -2.80 9.00 19.77; O172 -3.34 6.95 17.85; H173 -2.25 6.76 17.66; H174 -3.51 6.80 18.78", "the path's end": "O79 -1.06 6.63 12.93; O88 -3.12 7.42 14.17; O94 0.03 5.11 14.90; Hf100 -1.10 6.89 15.00; O103 0.93 7.47 15.05; O109 -1.66 8.97 15.73; O112 -2.38 5.30 15.53; O121 -3.53 10.69 16.36; Hf126 -2.64 9.75 17.70; C127 -1.33 5.23 19.51; C128 -0.79 5.27 18.08; N129 -0.91 6.59 17.43; C130 -0.21 7.66 18.18; C131 1.24 7.39 18.51; H132 -1.29 4.21 19.89; H133 -2.37 5.56 19.54; H134 -0.75 5.86 20.19; H135 0.24 4.94 18.02; H136 -1.39 4.58 17.48; H137 -0.76 7.88 19.11; H138 -0.24 8.55 17.54; H139 1.81 7.23 17.60; H140 1.36 6.51 19.14; H141 1.65 8.25 19.04; N144 -1.01 11.16 17.95; N159 -3.86 10.03 19.33; O172 -3.39 7.79 17.57; H173 -1.91 6.83 17.51; H174 -3.98 7.69 18.32"}, "notes_on_the_results": {"doubts": ["The path's start lies 1.10 eV above the adsorbed complex. No path up to it was converged, so a higher saddle may lie there. Or a much easier way may start from that complex.", "What leaves is still bonded at the path's end (Hf100–N129), yet its leaving costs little or nothing. The surface's rearrangement afterwards probably hides that cost, so the desorption energy and the largest rise may be far too low.", "In the adsorbed complex, from which the barrier counts, the gas is bonded to Hf101 and not to the reacting site. It binds there by 1.32 eV in r²SCAN+rVV10, so much of that value may be its release, and not the reaction's own barrier."]}, "run_times": ["search for the lowest product with the learned potential PET-MAD and D3(BJ), 2 runs (174 to 187 atoms): 1,293 to 1,312 s each on 16 vCPUs (AMD EPYC).", "first guesses at the step's saddles with the learned potential PET-MAD and D3(BJ), 2 runs (174 to 187 atoms): 646 to 1,114 s each on 16 vCPUs (AMD EPYC, Intel Xeon).", "relaxations with a learned potential, and not DFT, 3 runs (158 to 174 atoms): 41 to 81 s each on one shared H100.", "checks of the proposed structures with the learned potential PET-MAD and D3(BJ), 3 runs (174 to 187 atoms): 98 to 817 s each on 8 vCPUs (AMD EPYC, Intel Xeon).", "r²SCAN+rVV10 relaxation in our DFT code, with the learned potential PET-MAD choosing the steps, 16 runs (126 to 174 atoms): 46 to 846 s each on 16 vCPUs (AMD EPYC, Intel Xeon).", "r²SCAN+rVV10 single point in our DFT code, with a search for lower electronic states, 21 runs (126 to 174 atoms): 105 to 508 s each on 16 vCPUs (AMD EPYC, Intel Xeon).", "r²SCAN+rVV10 relaxation of a molecule in our DFT code, with the learned potential PET-MAD choosing the steps (61 atoms): 201 s on 16 vCPUs (AMD EPYC).", "r²SCAN+rVV10 single point of a molecule in our DFT code, with a search for lower electronic states (61 atoms): 147 s on 16 vCPUs (AMD EPYC).", "search for the step's paths with the learned potential PET-MAD and D3(BJ) (174 atoms): 9,902 s on 16 vCPUs (AMD EPYC).", "searches for saddles and their ends with a learned potential, and not DFT, 3 runs (174 atoms): 27 to 995 s each on one shared H100.", "turning groups about their bonds, with no energies: 4 s on 4 vCPUs (Intel Xeon).", "r²SCAN+rVV10 relaxation of a molecule in our DFT code, with the learned potential PET-MAD choosing the steps, 3 runs (3 to 16 atoms): 12 to 123 s each on 8 vCPUs (AMD EPYC, Intel Xeon).", "r²SCAN+rVV10 single point of a molecule in our DFT code, with a search for lower electronic states, 3 runs (3 to 16 atoms): 15 to 114 s each on 8 vCPUs (AMD EPYC, Intel Xeon).", "r²SCAN+rVV10 search for saddles and their ends in our DFT code, with the learned potential PET-MAD choosing the steps (174 atoms): 7,922 s on 16 vCPUs (Intel Xeon).", "rev-vdW-DF2 single point of a molecule in our DFT code, with a search for lower electronic states, 2 runs (3 to 16 atoms): 11 to 83 s each on 8 vCPUs (AMD EPYC, Intel Xeon).", "RPBE single point of a molecule in our DFT code, with a search for lower electronic states, 2 runs (3 to 16 atoms): 6 to 52 s each on 8 vCPUs (AMD EPYC, Intel Xeon).", "HSE06-D3(BJ) single point of a molecule in our DFT code, with a search for lower electronic states, 2 runs (3 to 16 atoms): 12 to 100 s each on 8 vCPUs (AMD EPYC, Intel Xeon).", "ωB97M-V single point of a molecule in our DFT code, with a search for lower electronic states, 2 runs (3 to 16 atoms): 34 to 199 s each on 8 vCPUs (AMD EPYC, Intel Xeon).", "rev-vdW-DF2 single point in our DFT code, with a search for lower electronic states (171 atoms): 229 s on 16 vCPUs (Intel Xeon).", "RPBE single point in our DFT code, with a search for lower electronic states (171 atoms): 67 s on 16 vCPUs (AMD EPYC).", "HSE06-D3(BJ) single point in our DFT code, with a search for lower electronic states (171 atoms): 1,373 s on 16 vCPUs (Intel Xeon).", "ωB97M-V single point in our DFT code, with a search for lower electronic states (171 atoms): 2,426 s on 16 vCPUs (AMD EPYC).", "rev-vdW-DF2 single points on 5 structures in our DFT code, with a search for lower electronic states (174 atoms): 1,021 s on 16 vCPUs (Intel Xeon).", "RPBE single points on 5 structures in our DFT code, with a search for lower electronic states (174 atoms): 364 s on 16 vCPUs (AMD EPYC).", "HSE06-D3(BJ) single points on 5 structures in our DFT code, with a search for lower electronic states (174 atoms): 3,138 s on 16 vCPUs (AMD EPYC).", "ωB97M-V single points on 5 structures in our DFT code, with a search for lower electronic states (174 atoms): 11,703 s on 16 vCPUs (AMD EPYC).", "r²SCAN+rVV10 force constants by finite differences in our DFT code, 6 runs (158 to 174 atoms): 904 to 3,793 s each on 16 vCPUs (AMD EPYC, Intel Xeon).", "r²SCAN+rVV10 force constants by finite differences in our DFT code, 2 runs (3 to 16 atoms): 35 to 562 s each on 8 vCPUs (AMD EPYC, Intel Xeon)."]}